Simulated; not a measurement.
{"formula": "Pb2IBrF2", "space_group": "P4mm", "property": "relaxed structure and formation energy", "method": {"name": "r²SCAN+rVV10", "program": "dft", "known_error": "On compounds with a large volume per atom in our tests, it missed measured formation enthalpies by 0.06 eV per atom and volumes by 1.7% on average. Its competing phases and elements may have used any of our builds. Put on one zero, their energies agreed within 0.13 meV per atom in nine of ten, but about one magnetic run in fifty ended in another state."}, "notes": ["The values with spin–orbit coupling rest on a further run, with no atom moved. All the others leave it out. In our tests on four compounds of Pb, formation energies lay 0.12 eV per atom below measured enthalpies on average without the coupling, and 0.03 below with it.", "The hull is built from a list of measured and predicted phases of these elements, in the same method. Most of those were relaxed by a learned potential and then loosely by DFT, which in a few left the potential's cell as it was.", "Without spin–orbit coupling, which lowers free atoms of Tl, Pb, Bi and Po, the cohesive energy is too high.", "A label such as Pb1 counts that element's sites, in the structure's order.", "Our list of phases has no other structure of this formula, so none was compared.", "Without spin–orbit coupling, the gap in r²SCAN+rVV10 of a halide of Tl or Pb is typically about 10% too narrow.", "With spin–orbit coupling a gap in r²SCAN+rVV10 is usually too narrow, so it needn't be nearer the real one than the gap without."], "structure": {"cell": {"a": 4.193, "c": 8.175}, "sites": [["Pb", "1a", 0, 0, 0], ["Pb", "1b", 0.5, 0.5, 0.3519], ["I", "1a", 0, 0, 0.5451], ["Br", "1b", 0.5, 0.5, 0.8608], ["F", "2c", 0.5, 0, 0.1809]], "relaxed_in": "r²SCAN+rVV10", "before_relaxation": {"source": "a calculated one, made by putting other elements into a structure from the Materials Project or the Crystallography Open Database and relaxing it with the learned potential PET-OMat", "space_group": "P4mm", "cell": {"a": 4.179, "c": 9.148}, "sites": [["Pb", "1a", 0, 0, 0], ["Pb", "1b", 0.5, 0.5, 0.33], ["I", "1a", 0, 0, 0.5118], ["Br", "1b", 0.5, 0.5, 0.8582], ["F", "2c", 0.5, 0, 0.1655]]}}, "values": {"formation_energy_eV_per_atom": -1.779, "energy_above_hull_meV_per_atom": 5, "cohesive_energy_eV_per_atom": 3.6, "band_gap_eV": 2.47, "gap_is_direct": true, "least_direct_gap_eV": 2.47, "density_g_per_cm3": 7.62, "volume_Å3_per_atom": 23.96, "magnetic_order": "none", "formation_energy_with_spin_orbit_eV_per_atom": -1.664, "band_gap_with_spin_orbit_eV": 2.08, "least_direct_gap_with_spin_orbit_eV": 2.09, "dimensions_of_bonding": 3, "is_polar": true, "nearest_neighbours_Å": {"Pb–F": 2.52, "Pb–Br": 3.18, "Pb–I": 3.36}, "neighbours": {"Pb1": "4 F at 2.57 Å, 4 Br at 3.18 Å and 1 I at 3.72 Å [1 more I at 4.46 Å]", "Pb2": "4 F at 2.52 Å and 4 I at 3.36 Å [PbF₄I₄ square antiprism]", "I": "5 Pb (4 at 3.36 and 1 at 3.72 Å)", "Br": "4 Pb at 3.18 Å", "F": "4 Pb (2 at 2.52 and 2 at 2.57 Å)"}, "lowest_mixture_of_other_formulas": [{"formula": "PbBrF", "space_group": "P4/nmm", "share_of_atoms": 0.5, "formation_energy_eV_per_atom": -1.882, "structure_is_from": "the Materials Project"}, {"formula": "PbIF", "space_group": "P4/nmm", "share_of_atoms": 0.5, "formation_energy_eV_per_atom": -1.685, "structure_is_from": "the Materials Project"}], "energy_above_that_mixture_meV_per_atom": 5}, "notes_on_the_results": {"notes": ["DFT reaches this structure both by itself and after a learned potential has taken the relaxation's first steps. No distortion of lower symmetry was looked for, except any that an order of spins or orbitals brings, so the crystal may be unstable against one.", "Through its 1 I, 4 Br and 4 F, Pb1 shares faces with 4 Pb, edges with 4 Pb, and corners with 8 Pb. Through its 4 I and 4 F, Pb2 shares faces with 4 Pb, edges with 4 Pb, and corners with 8 Pb.", "The crystal's strongest bonds, judged by their lengths, formed layers before its relaxation, and now form a three-dimensional network. A bond that joins them, Pb–I, has shortened from 4.47 to 3.72 Å.", "The formation energy is relative to fcc Pb, solid I₂, solid Br₂ and F₂ molecules.", "No moments survive from a start with parallel spins.", "The band gap is direct, at Z."]}, "run_times": {"relaxation_and_ground_state": ["r²SCAN+rVV10 single point, 3 runs (6 atoms): from 4 s (75 k-points) to 12 s (64 k-points, spin-polarised) on 4 vCPUs (Intel Xeon), summing to 27 s.", "r²SCAN+rVV10 relaxation, 4 runs (6 atoms): from 6 s (75 k-points, 6 steps) to 16 s (64 k-points, 8 steps) on 4 vCPUs, summing to 41 s.", "r²SCAN+rVV10 single point with band energies, 2 runs (6 atoms, 64 k-points): 10 s (bands at 17 k-points) and 12 s (bands at 65 k-points) on 4 vCPUs (Intel Xeon).", "r²SCAN+rVV10+SOC single point with band energies (6 atoms, 75 k-points, bands at 11 k-points): 8 s on 4 vCPUs (AMD EPYC 9R45).", "r²SCAN+rVV10+SOC single point with band energies (6 atoms, 75 k-points, with a search for the band edges over many further k-points): 6 s on 16 vCPUs (AMD EPYC).", "Together these used 8.1 vCPU-minutes."]}}